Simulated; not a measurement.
{"formula": "Hg2ZnS3", "space_group": "P3m1", "property": "surface energy and band edges", "of": {"face": "(1 0 -1 0)", "terminations": ["HgS, with ZnS at 1.17 Å beneath it as cut", "HgS, with ZnS at 1.17 Å beneath it as cut"]}, "method": {"name": "r²SCAN on a slab", "program": "dft"}, "notes": ["The cut breaks 7.4 Hg–S (2.54 to 2.55 Å) and 2.5 Zn–S (2.43 Å) bonds per nm², for the two new faces together.", "The slab's two sides end in the same planes, but their atoms may lie differently, so its energy and stress are their means, and any pair of numbers has one for each.", "The slab is bare and stoichiometric. A learned potential (PET-OMat) chose its cut.", "The values leave out spin–orbit coupling."], "caution": "Some of these results are doubtful; see the notes after them.", "values": {"mean_surface_energy_J_per_m2": null, "ionisation_energy_eV": null, "electron_affinity_eV": null}, "structure": {"cell": {"a": 4.041, "c": 10.07}, "sites": [["Hg", "1a", 0, 0, 0], ["Hg", "1b", "1/3", "2/3", 0.3522], ["Zn", "1c", "2/3", "1/3", 0.67], ["S", "1a", 0, 0, 0.2503], ["S", "1b", "1/3", "2/3", 0.6041], ["S", "1c", "2/3", "1/3", 0.9]], "relaxed_in": "r²SCAN", "starting_structure": "a calculated one from the Alexandria database", "slab": {"atoms": 36, "thickness_A": 21.0, "surface_cell": {"a": 4.04, "b": 10.07, "gamma": 90.0}}}, "ground_state": {"method": "r²SCAN", "program": "dft", "energy_above_hull_meV_per_atom": 55, "magnetic_order": "none"}, "notes_on_the_results": {"notes": ["As cut, the slab seems to have an electric field inside, from a polar cut or from charge that passes between its sides, and it wasn't relaxed. Another termination of this face needn't have one. Such a field tilts a slab's levels, and makes its energy depend on its thickness. So its figures are unreliable, and none is given as a value.", "The remaining notes are on the crystal's structure and ground state.", "In r²SCAN, a gap as narrow as this crystal's is often half the real one, or less."], "on_the_method": {"known_error": "None applies, since it gives no value."}}, "run_times": {"this_property": ["The learned potential PET-OMat, first guess at the structure, which DFT may not use (6 atoms): 10 s on 4 vCPUs (AMD EPYC).", "The learned potential PET-OMat, screening and relaxations of candidate slabs, 5 runs (at most 128 atoms): from 56 s (1 face) to 5.0 min (14 faces) on 16 vCPUs, summing to 9.9 min.", "r²SCAN relaxation in a fixed cell, 2 runs (12 k-points, cell with vacuum, 6 steps): 39 s (36 atoms) and 67 s (54 atoms) on 16 vCPUs (AMD EPYC).", "r²SCAN single point, 21 runs: from 27 s (36 atoms, 21 k-points, cell with vacuum) to 5.5 min (108 atoms, 20 k-points, cell with vacuum) on 16 vCPUs (AMD EPYC), summing to 32 min.", "r²SCAN single point, 9 runs: from 15 s (6 atoms, 238 k-points) to 71 s (6 atoms, 1,596 k-points) on 4 vCPUs, summing to 4.5 min.", "r²SCAN single point with band energies (54 atoms, 15 k-points, bands at 17 k-points, cell with vacuum): 1.7 min on 16 vCPUs (AMD EPYC).", "r²SCAN single point with band energies (6 atoms, 144 k-points, bands at 1 k-point): 5 s on 4 vCPUs (AMD EPYC).", "HSE06 single point with band energies (6 atoms, 144 k-points, bands at 1 k-point): 17 s on 16 vCPUs (AMD EPYC).", "HSE06 single point (36 atoms, 6 k-points, cell with vacuum): 88 s on 16 vCPUs (AMD EPYC).", "Together these used 13 vCPU-hours.", "These runs were for 9 cuts of its faces together."]}}